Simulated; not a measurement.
{"material": "Mo₀.₂₅W₀.₇₅S₂ on PtSSe", "family": "stacked monolayers of transition-metal dichalcogenides", "design": {"first": "PtSSe", "second": "Mo0.25W0.75S2"}, "what": "The band offsets of one monolayer on another. The barrier for an electron is the second sheet's conduction edge less the first's, and for a hole the first's valence edge less the second's. Where a sheet's two faces are of different elements, the one named last faces the other sheet. A polar sheet's free structure may be given either way up. No sheet's stability was tested. Structures are Cartesian, in Å.", "method": "Each free sheet is relaxed in r²SCAN+rVV10 within its structure type, after a rough relaxation in PBEsol. Its band edges against the vacuum are HSE06's, with r²SCAN's shift by spin–orbit coupling. A slightly strained common cell, relaxed in r²SCAN+rVV10, adds the dipole that joining makes. It stands for a twisted or incommensurate stack, on which the spacing and binding depend. The sheets' mixing of states and screening of each other are left out, as are excitons, and an alloy is one ordered cell. All is in VASP, without spin polarisation.", "check_against_measurements": {"summary": "Five measured barriers for electrons, all between dichalcogenides of Mo, W or Pt, were missed by 0.07 eV on average, and the difference between two that share a sheet by 0.13 eV, against 0.29 for predicting no change. Three are differences of excitons' energies that neglect their binding, so are probably too small (Baranowski 2017, Catanzaro 2023, Zhao 2024), one is converted from a valence offset (Li 2021, with Goryca 2019's gaps), and the only one from tunnelling spectra was missed by 0.26 eV (Zhang 2025). No polar sheet, no sheet of Zr, Hf or Pd, and no gap or binding energy was checked.", "properties": {"barrier for electrons": {"bar": "missed, with only five measured junctions and four independent changes, where it asks for six of each (their error in a change was 0.13 eV, against 0.29 for predicting none)", "least_change_taken_as_resolved": "0.3 eV"}}, "failed": {"barrier for holes": "an error in a change of 1.12 eV, against a bar of 0.35 and 1.07 for predicting no change, mostly through three doubtful measurements among nine"}}, "caution": "Some of these results are doubtful; see the notes after them.", "first": {"name": "PtSSe", "formula": "PtSeS", "structure_type": "octahedra, like CdI₂", "edges_against_the_facing_vacuum_eV": {"r2SCAN": {"valence": -5.9, "conduction": -4.115}, "HSE06": {"valence": -6.179, "conduction": -3.911}, "HSE06_with_spin_orbit_shift": {"valence": -6.042, "conduction": -3.931}}, "edges_in_this_cell's_zone": ["Γ", "0.45 Å⁻¹ from Γ"], "gap_eV": 2.111, "least_direct_gap_eV": 2.29, "vacuum_rise_from_far_to_facing_side_eV": -0.744, "before_relaxing": {"symbols": ["S", "Pt", "Se"], "cell": [[3.4463, 0.0, 0.0], [-1.72315, 2.984583, 0.0], [0.0, 0.0, 16.970596]], "positions": [[-0.0, 1.989722, 7.0], [0.0, 0.0, 8.359818], [1.72315, 0.994861, 9.970596]]}, "relaxed": {"symbols": ["S", "Pt", "Se"], "cell": [[3.606292, 0.0, 0.0], [-1.803146, 3.12314, 0.0], [0.0, 0.0, 16.576884]], "positions": [[-0.0, 2.082093, 7.0], [-0.0, 0.0, 8.224162], [1.803146, 1.041047, 9.576884]]}}, "second": {"name": "Mo0.25W0.75S2", "formula": "MoW3S8", "structure_type": "trigonal prisms, with the metals ordered in a 2×2 cell", "edges_against_the_facing_vacuum_eV": {"r2SCAN": {"valence": -5.96, "conduction": -4.065}, "HSE06": {"valence": -6.17, "conduction": -3.912}, "HSE06_with_spin_orbit_shift": {"valence": -5.996, "conduction": -3.948}}, "edges_in_this_cell's_zone": ["K", "K"], "gap_eV": 2.048, "least_direct_gap_eV": 2.048, "vacuum_rise_from_far_to_facing_side_eV": -0.0, "before_relaxing": {"symbols": ["S", "Mo", "S", "S", "W", "S", "S", "W", "S", "S", "W", "S"], "cell": [[6.3142, 0.0, 0.0], [-3.1571, 5.468258, 0.0], [0.0, 0.0, 17.153204]], "positions": [[-0.0, 1.822753, 7.0], [0.0, 0.0, 8.576602], [-0.0, 1.822753, 10.153204], [-1.57855, 4.556881, 7.0], [-1.57855, 2.734129, 8.576602], [-1.57855, 4.556881, 10.153204], [3.1571, 1.822753, 7.0], [3.1571, 0.0, 8.576602], [3.1571, 1.822753, 10.153204], [1.57855, 4.556881, 7.0], [1.57855, 2.734129, 8.576602], [1.57855, 4.556881, 10.153204]]}, "relaxed": {"symbols": ["S", "Mo", "S", "S", "W", "S", "S", "W", "S", "S", "W", "S"], "cell": [[6.348721, 0.0, 0.0], [-3.17436, 5.498154, 0.0], [0.0, 0.0, 17.122658]], "positions": [[-0.0, 1.835131, 7.0], [-0.0, 0.0, 8.561329], [-0.0, 1.835131, 10.122658], [-1.58509, 4.580588, 7.0], [-1.58176, 2.752206, 8.561329], [-1.58509, 4.580588, 10.122658], [3.17436, 1.832718, 7.002283], [-0.0, 5.491895, 8.561329], [3.17436, 1.832718, 10.120376], [1.58509, 4.580588, 7.0], [1.58176, 2.752206, 8.561329], [1.58509, 4.580588, 10.122658]]}}, "alignment": "type II, with electrons in PtSSe and holes in Mo₀.₂₅W₀.₇₅S₂, 2.03 eV apart", "barriers_from_first_into_second_eV": {"electron": 0.017, "hole": -0.08}, "stack": {"principal_strains": [[-0.0117, -0.0117], [0.0121, 0.0121]], "spacing_A": 3.438, "rigid_binding_meV_per_A2": 16.04, "rise_of_second_sheet_by_the_dipole_eV": 0.034, "before_relaxing": {"symbols": ["S", "Pt", "Se", "S", "Pt", "Se", "S", "Pt", "Se", "S", "Pt", "Se", "S", "Pt", "Se", "S", "Pt", "Se", "S", "Pt", "Se", "S", "Pt", "Se", "S", "Pt", "Se", "S", "Pt", "Se", "S", "Pt", "Se", "S", "Pt", "Se", "S", "Pt", "Se", "S", "Mo", "S", "S", "W", "S", "S", "W", "S", "S", "W", "S", "S", "Mo", "S", "S", "W", "S", "S", "W", "S", "S", "W", "S", "S", "Mo", "S", "S", "W", "S", "S", "W", "S", "S", "W", "S", "S", "Mo", "S", "S", "W", "S", "S", "W", "S", "S", "W", "S"], "cell": [[12.850962, 0.0, 0.0], [-6.425481, 11.12926, 0.0], [0.0, 0.0, 23.038542]], "positions": [[-1.482803, 8.846335, 7.0], [-2.965606, 10.273163, 8.224162], [-3.459874, 8.275603, 9.576884], [1.977071, 7.990238, 7.0], [0.494268, 9.417066, 8.224162], [0.0, 7.419506, 9.576884], [5.436945, 7.134141, 7.0], [3.954142, 8.560969, 8.224162], [3.459875, 6.563409, 9.576884], [8.89682, 6.278044, 7.0], [7.414017, 7.704872, 8.224162], [6.919749, 5.707313, 9.576884], [-0.494268, 5.421947, 7.0], [-1.977071, 6.848775, 8.224162], [-2.471338, 4.851216, 9.576884], [2.965607, 4.56585, 7.0], [1.482804, 5.992678, 8.224162], [0.988536, 3.995119, 9.576884], [6.425481, 3.709754, 7.0], [4.942678, 5.136582, 8.224162], [4.44841, 3.139022, 9.576884], [9.885355, 2.853657, 7.0], [8.402552, 4.280485, 8.224162], [7.908285, 2.282925, 9.576884], [0.494268, 1.99756, 7.0], [-0.988535, 3.424388, 8.224162], [11.368159, 1.426828, 9.576884], [3.954142, 1.141463, 7.0], [2.471339, 2.568291, 8.224162], [1.977071, 0.570731, 9.576884], [7.414016, 0.285366, 7.0], [5.931213, 1.712194, 8.224162], [-0.988535, 10.843894, 9.576884], [4.44841, 10.558529, 7.0], [9.391088, 0.856097, 8.224162], [2.471339, 9.987797, 9.576884], [-4.942678, 9.702432, 7.0], [0.0, 0.0, 8.224162], [5.931214, 9.1317, 9.576884], [-1.294255, 4.805971, 16.038542], [-2.90274, 5.73463, 14.477213], [-1.294255, 4.805971, 12.915884], [1.914255, 4.805971, 16.038542], [0.31, 5.728296, 14.477213], [1.914255, 4.805971, 12.915884], [9.948222, 2.024877, 16.036259], [1.910885, 2.955483, 14.477213], [9.948222, 2.024877, 12.918166], [0.31, 2.02732, 16.038542], [-1.290885, 2.955483, 14.477213], [0.31, 2.02732, 12.915884], [5.131226, 4.805971, 16.038542], [3.522741, 5.73463, 14.477213], [5.131226, 4.805971, 12.915884], [8.339736, 4.805971, 16.038542], [6.735481, 5.728296, 14.477213], [8.339736, 4.805971, 12.915884], [3.522741, 2.024877, 16.036259], [8.336366, 2.955483, 14.477213], [3.522741, 2.024877, 12.918166], [6.735481, 2.02732, 16.038542], [5.134596, 2.955483, 14.477213], [6.735481, 2.02732, 12.915884], [-4.506995, 10.370601, 16.038542], [0.31, 0.17, 14.477213], [-4.506995, 10.370601, 12.915884], [-1.298485, 10.370601, 16.038542], [-2.90274, 11.292926, 14.477213], [-1.298485, 10.370601, 12.915884], [6.735482, 7.589507, 16.036259], [-1.301856, 8.520113, 14.477213], [6.735482, 7.589507, 12.918166], [-2.90274, 7.59195, 16.038542], [-4.503625, 8.520113, 14.477213], [-2.90274, 7.59195, 12.915884], [1.918486, 10.370601, 16.038542], [6.735481, 0.17, 14.477213], [1.918486, 10.370601, 12.915884], [5.126996, 10.370601, 16.038542], [3.522741, 11.292926, 14.477213], [5.126996, 10.370601, 12.915884], [0.310001, 7.589507, 16.036259], [5.123625, 8.520113, 14.477213], [0.310001, 7.589507, 12.918166], [3.522741, 7.59195, 16.038542], [1.921856, 8.520113, 14.477213], [3.522741, 7.59195, 12.915884]]}, "relaxed": {"symbols": ["S", "Pt", "Se", "S", "Pt", "Se", "S", "Pt", "Se", "S", "Pt", "Se", "S", "Pt", "Se", "S", "Pt", "Se", "S", "Pt", "Se", "S", "Pt", "Se", "S", "Pt", "Se", "S", "Pt", "Se", "S", "Pt", "Se", "S", "Pt", "Se", "S", "Pt", "Se", "S", "Mo", "S", "S", "W", "S", "S", "W", "S", "S", "W", "S", "S", "Mo", "S", "S", "W", "S", "S", "W", "S", "S", "W", "S", "S", "Mo", "S", "S", "W", "S", "S", "W", "S", "S", "W", "S", "S", "Mo", "S", "S", "W", "S", "S", "W", "S", "S", "W", "S"], "cell": [[12.850962, 0.0, 0.0], [-6.425481, 11.12926, 0.0], [0.0, 0.0, 23.159948]], "positions": [[-1.48325, 8.846113, 7.000709], [-2.96676, 10.273442, 8.244147], [-3.462752, 8.278472, 9.621233], [1.977389, 7.989616, 7.00054], [0.494172, 9.417186, 8.241963], [-0.002983, 7.417973, 9.616586], [5.436953, 7.133022, 7.000165], [3.954649, 8.560418, 8.24406], [3.460533, 6.55882, 9.622711], [8.895275, 6.277616, 7.000373], [7.412209, 7.704542, 8.245015], [6.91851, 5.70656, 9.626519], [-0.49474, 5.421615, 7.000888], [-1.97821, 6.848134, 8.243003], [-2.475918, 4.851482, 9.623868], [2.966472, 4.565495, 7.000975], [1.483552, 5.991614, 8.243559], [0.98601, 3.993861, 9.624401], [6.425697, 3.71044, 7.0], [4.94308, 5.135278, 8.244123], [4.451299, 3.140754, 9.625495], [9.884969, 2.854425, 7.001082], [8.402006, 4.281709, 8.244321], [7.910425, 2.284926, 9.62413], [0.494462, 1.99701, 7.002312], [-0.988066, 3.42415, 8.246295], [11.369293, 1.425933, 9.625957], [3.955005, 1.142219, 7.001005], [2.472169, 2.567563, 8.246453], [1.977839, 0.573431, 9.624995], [7.414681, 0.286311, 7.001128], [5.932762, 1.713614, 8.243423], [-0.985718, 10.848179, 9.618237], [4.449628, 10.558539, 7.001834], [9.392298, 0.857394, 8.245328], [2.47518, 9.984508, 9.619185], [-4.943436, 9.702523, 7.001743], [-0.000165, 3e-05, 8.247289], [5.932073, 9.129691, 9.625339], [-1.29318, 4.804892, 16.158083], [-2.901603, 5.73255, 14.609342], [-1.289504, 4.806351, 13.060492], [1.914226, 4.805001, 16.156065], [0.311627, 5.726785, 14.610489], [1.917912, 4.81001, 13.058014], [9.947566, 2.024939, 16.153237], [1.90982, 2.95646, 14.606572], [9.944147, 2.025143, 13.060049], [0.310167, 2.028037, 16.156306], [-1.290183, 2.955351, 14.607004], [0.310942, 2.0286, 13.05656], [5.132266, 4.806048, 16.156615], [3.524032, 5.736211, 14.608398], [5.132341, 4.807546, 13.055269], [8.338888, 4.80484, 16.154856], [6.735806, 5.727109, 14.606487], [8.340282, 4.80511, 13.054298], [3.521561, 2.024908, 16.153463], [8.334307, 2.955665, 14.607051], [3.52016, 2.02282, 13.060724], [6.735036, 2.028914, 16.157541], [5.133477, 2.956321, 14.607735], [6.730722, 2.02714, 13.060284], [-4.506826, 10.370163, 16.15763], [0.31027, 0.170132, 14.606511], [-4.505577, 10.366406, 13.05921], [-1.300132, 10.370043, 16.158531], [3.521352, 0.16186, 14.60943], [-1.300364, 10.366872, 13.06666], [6.735022, 7.588999, 16.153059], [-1.302593, 8.519538, 14.613096], [6.735253, 7.587865, 13.058846], [-2.903093, 7.591922, 16.158925], [-4.502734, 8.519163, 14.608589], [-2.899311, 7.588013, 13.064408], [1.919528, 10.371206, 16.159948], [6.733608, 0.170519, 14.612183], [1.914621, 10.373439, 13.066877], [5.126733, 10.370357, 16.155425], [9.947923, 0.16381, 14.608253], [5.125442, 10.37241, 13.056297], [0.309973, 7.588897, 16.157348], [5.123714, 8.521911, 14.607616], [0.311932, 7.590954, 13.073134], [3.523977, 7.593063, 16.158415], [1.92311, 8.522088, 14.613048], [3.523584, 7.597709, 13.062049]]}}, "notes_on_the_results": {"warnings": ["One barrier is too near zero for this method to settle the type of alignment."]}, "run_times": ["r²SCAN+rVV10 relaxation of a free sheet in VASP, on 9×9 k-points (3 atoms): 334 s on 16 vCPUs (Intel Xeon).", "r²SCAN and HSE06 bands of a free sheet in VASP, on 18×18 k-points (3 atoms): 274 s on 16 vCPUs (AMD EPYC).", "r²SCAN bands of a free sheet with spin–orbit coupling in VASP, on 36×36 k-points (3 atoms): 374 s on 16 vCPUs (Intel Xeon).", "r²SCAN+rVV10 relaxation of a free sheet in VASP, on 5×5 k-points (12 atoms): 1,694 s on 16 vCPUs (AMD EPYC).", "r²SCAN and HSE06 bands of a free sheet in VASP, on 6×6 k-points (12 atoms): 238 s on 60 vCPUs (Intel Xeon).", "r²SCAN bands of a free sheet with spin–orbit coupling in VASP, on 6×6 k-points (12 atoms): 165 s on 60 vCPUs (Intel Xeon).", "r²SCAN+rVV10 search for the stack's spacing in VASP, on 2×2 k-points (87 atoms): 1,400 s on 60 vCPUs (Intel Xeon).", "r²SCAN+rVV10 relaxation of the stack in VASP, on 2×2 k-points (87 atoms): 2,292 s on 60 vCPUs (AMD EPYC).", "r²SCAN+rVV10 energy and dipole of the stack in VASP, on 2×2 k-points (87 atoms): 638 s on 60 vCPUs (Intel Xeon).", "r²SCAN+rVV10 energy and dipole of the stack's lower sheet in VASP, on 2×2 k-points (39 atoms): 289 s on 60 vCPUs (AMD EPYC).", "r²SCAN+rVV10 energy and dipole of the stack's upper sheet in VASP, on 2×2 k-points (48 atoms): 362 s on 60 vCPUs (Intel Xeon)."]}